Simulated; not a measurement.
{"formula": "La3AgSiS7", "space_group": "P6_3", "property": "orbital make-up of the electronic states", "method": {"name": "r²SCAN, with Löwdin's projections of the states", "program": "our DFT code", "known_error": "In our tests on 61 crystals, our DFT code and VASP agreed within 0.05 eV on a centre and 1 point on a share nine times in ten, but another choice of orbitals often changes a share by 10 to 60% of itself, and typically moves a centre by 0.1 eV, or by 0.3 for an early metal's d and 0.7 for a metal's p."}, "notes": ["Our DFT code projects the states on free atoms' orbitals, made orthogonal by Löwdin's method, and our own script averages over energy, so counts and shares are approximate.", "A shell's centre is the mean energy of the middle 80% of its filled states, over all its element's atoms, and its marks are the means around their 10% and 90% points. Its count includes its share of the bonds, so a formally empty shell has one too.", "Energies are from the valence-band top, and states are counted down to −12 eV, or −17 for La 5d, Si 3p and S 3p. A shell may have gaps between its marks, so its centre is a mean and needn't be a level. Weight in a distant band can pull a mark far out, and the centre too.", "The shares of the highest filled and the lowest empty state are means over any states that are degenerate with them. Those within 0.3 eV can differ, since a flatter band nearby can outweigh that state.", "The rest of the states lies in shells that aren't named, such as most elements' outer s, or in no orbital, as between the atoms. Most metals' empty p shells aren't projected on, so their neighbours' counts and shares take in part of that weight.", "The d shell of La is wide enough to take in part of the neighbours' states, so its weight in the filled states can be too high.", "The f shell of La is empty in the free atom, so its count is mixed in from other states, and its weight in the filled states depends much on the projection.", "r²SCAN puts the empty f levels of La too low, so their share of the lowest empty states can be too high.", "The remaining notes are on the crystal's structure and ground state.", "r²SCAN puts Cu's and Ag's filled d levels too high, so such a compound's gap is typically 0.6 to 1.1 eV too narrow, and can close."], "structure": {"cell": {"a": 10.497, "c": 5.817}, "sites": [["Ag", "2a", 0, 0, 0], ["La", "6c", 0.121, 0.3596, 0.0363], ["Si", "2b", "1/3", "2/3", 0.6251], ["S", "2b", "1/3", "2/3", 0.2638], ["S", "6c", 0.0868, 0.2637, 0.5243], ["S", "6c", 0.1194, 0.5935, 0.7659]], "relaxed_in": "r²SCAN", "starting_structure": "a measured one from the Crystallography Open Database"}, "values": {"filled_shells": {"Ag 4d": {"electrons_per_atom": 9.8, "centre_eV": -3.58, "lower_mark_eV": -4.4, "upper_mark_eV": -1.3}, "La 5d": {"electrons_per_atom": 1.7, "centre_eV": null, "lower_mark_eV": null, "upper_mark_eV": -0.9}, "La 4f": {"electrons_per_atom": 0.2, "centre_eV": -1.32, "lower_mark_eV": -4.0, "upper_mark_eV": -0.2}, "Si 3p": {"electrons_per_atom": 2.2, "centre_eV": null, "lower_mark_eV": null, "upper_mark_eV": -3.0}, "S 3p": {"electrons_per_atom": 4.7, "centre_eV": -2.11, "lower_mark_eV": -4.6, "upper_mark_eV": -0.6}}, "shares_within_0.3_eV_of_the_valence_band_top_percent": {"S 3p": 77, "Ag 4d": 11, "La 5d": 5, "La 4f": 4, "the rest": 3}, "shares_within_0.3_eV_of_the_conduction_band_bottom_percent": {"La 5d": 70, "La 4f": 15, "S 3p": 4, "Si 3p": 2, "the rest": 9}, "shares_of_the_highest_filled_state_percent": {"S 3p": 79, "Ag 4d": 9, "La 4f": 5, "La 5d": 4, "the rest": 3}, "shares_of_the_lowest_empty_state_percent": {"La 5d": 75, "La 4f": 10, "S 3p": 3, "Si 3p": 3, "the rest": 10}}, "ground_state": {"method": "r²SCAN", "program": "our DFT code", "energy_above_hull_meV_per_atom": 0, "magnetic_order": "none"}, "notes_on_the_results": {"notes": ["Part of La 5d lies far down, among the s bands, which pull its lower mark down to −11.5 eV, and can pull its centre too, which comes out at −3.22 eV, so neither is given as a value.", "Part of Si 3p lies far down, among the s bands, which pull its lower mark down to −12.3 eV, and can pull its centre too, which comes out at −6.81 eV, so neither is given as a value."]}, "run_times": {"this_property": ["Our DFT code, r²SCAN single point with density of states (24 atoms, 45 k-points, 360-point k-mesh for the density of states): 56 s on 16 vCPUs (AMD EPYC)."]}}